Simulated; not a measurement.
{"formula": "ErHBrCl", "space_group": "P-3m1", "property": "relaxed structure and formation energy", "method": {"name": "r²SCAN+rVV10", "program": "our DFT code", "known_error": "On layered crystals in our tests, it missed measured formation enthalpies by 0.08 eV per atom and volumes by 1.9% on average. Its competing phases and elements may have used any of our builds. Put on one zero, their energies agreed within 0.13 meV per atom in nine of ten, but about one magnetic run in fifty ended in another state."}, "notes": ["A learned potential took the relaxation's first steps, and DFT finished it. No distortion of lower symmetry was looked for, except any that an order of spins or orbitals brings, so the crystal may be unstable against one.", "The hull is built from a list of measured and predicted phases of these elements, in the same method. Most of those were relaxed by a learned potential and then loosely by DFT, which in a few left the potential's cell as it was.", "The formation energy leaves out zero-point energy, which matters with so much hydrogen.", "Our list of phases has no other structure of this formula, so none was compared.", "Er is calculated as trivalent, with its 4f electrons held in the core, so their moment and levels are left out. Its PAW file is pslibrary's, regenerated with an added f projector that was set by agreement with VASP.", "Holding 4f in the core leaves false steps in formation energy from one lanthanide to the next. The energy above the hull mostly cancels these steps. A frozen 4f shell overstates the lanthanides' contraction. In our r²SCAN tests against measured cells, insulators' volumes were typically 2% too large with Pr or Nd and 1 to 2% too small with Dy to Tm, against 0.5% too large with Y, La or Lu.", "The gap in r²SCAN+rVV10 is usually too narrow, but the 4f levels that are left out, above all Pr's and Tb's, can really lie inside a wide gap, and make the real one narrower still."], "values": {"formation_energy_eV_per_atom": -1.935, "energy_above_hull_meV_per_atom": 2, "band_gap_eV": 4.43, "gap_is_direct": true, "least_direct_gap_eV": 4.43, "density_g_per_cm3": 5.87, "volume_Å3_per_atom": 20.07, "magnetic_order_without_4f_moments": "none", "dimensions_of_bonding": 2, "is_polar": false, "nearest_neighbours_Å": {"Er–H": 2.14, "Er–Cl": 2.75, "H–Br": 2.86}, "neighbours": {"Er": "3 H at 2.14 Å, 3 Cl at 2.75 Å and 3 Br at 2.88 Å", "H": "3 Er at 2.14 Å", "Br": "3 H at 2.86 Å and 3 Er at 2.88 Å", "Cl": "3 Er at 2.75 Å"}, "shortest_distances_of_other_pairs_Å": {"Er–Er": 3.71}, "lowest_mixture_of_other_formulas": [{"formula": "ErHBr2", "space_group": "P6_3/mmc", "share_of_atoms": 0.5, "formation_energy_eV_per_atom": -1.753, "structure_is_by_analogy": true}, {"formula": "ErHCl2", "space_group": "P6_3/mmc", "share_of_atoms": 0.5, "formation_energy_eV_per_atom": -2.12, "structure_is_from": "OQMD"}], "energy_above_that_mixture_meV_per_atom": 2}, "structure": {"cell": {"a": 3.714, "c": 13.439}, "sites": [["Er", "2c", 0, 0, 0.238], ["H", "2d", "1/3", "2/3", 0.2395], ["Br", "2d", "1/3", "2/3", 0.6193], ["Cl", "2d", "1/3", "2/3", 0.8896]], "relaxed_in": "r²SCAN+rVV10", "before_relaxation": {"source": "a calculated one from the Open Quantum Materials Database", "space_group": "P-3m1", "cell": {"a": 3.746, "c": 14.513}, "sites": [["Er", "2c", 0, 0, 0.2455], ["H", "2d", "1/3", "2/3", 0.2477], ["Br", "2d", "1/3", "2/3", 0.6215], ["Cl", "2d", "1/3", "2/3", 0.8732]]}}, "notes_on_the_results": {"notes": ["Through its 3 H, 3 Br and 3 Cl, Er shares faces with 6 Er.", "The strongest bonds, judged by their lengths, form layers, and the shortest contact between those is Cl–Cl at 3.66 Å.", "The formation energy is relative to hcp Er (taken without spin, though weak 5d moments would lower that metal by about 20 meV per atom in r²SCAN with 4f frozen), H₂ molecules, solid Br₂ and Cl₂ molecules.", "No moments survive from a start with parallel spins.", "The band gap is direct, at Γ. The conduction bands are as low at a point near k = (0, 0.15, 0.02), to within 0.01 eV. Here k is in the reciprocal axes of the conventional cell."]}, "run_times": {"relaxation_and_ground_state": ["The learned potential PET-OMat, first guess at the structure, which DFT may not use (8 atoms): 16 s on 4 vCPUs (AMD EPYC).", "Our DFT code, r²SCAN+rVV10 single point (8 atoms, 72 k-points, spin-polarised): 13 s on 4 vCPUs (Intel Xeon).", "Our DFT code, r²SCAN+rVV10 relaxation, 2 runs (8 atoms, 72 k-points): 11 s (2 steps) and 18 s (7 steps) on 4 vCPUs (Intel Xeon).", "Our DFT code, r²SCAN+rVV10 relaxation (8 atoms, 300 k-points, 2 steps): 4 s on 16 vCPUs (AMD EPYC).", "Our DFT code, r²SCAN+rVV10 single point with band energies, 2 runs (8 atoms, 72 k-points): 14 s (bands at 73 k-points) and 14 s (bands at 19 k-points) on 4 vCPUs (Intel Xeon).", "Together these used 6.8 vCPU-minutes."]}}